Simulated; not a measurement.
{"formula": "Nb6FeCu", "space_group": "I4/mmm", "property": "relaxed structure and formation energy", "method": {"name": "r²SCAN", "program": "dft", "known_error": "On magnetic metals in our tests, it missed measured formation enthalpies by 0.08 eV per atom and volumes by 2% on average. Its competing phases and elements may have used any of our builds. Put on one zero, their energies agreed within 0.13 meV per atom in nine of ten, but about one magnetic run in fifty ended in another state."}, "notes": ["A learned potential took the relaxation's first steps, and DFT finished it. No distortion of lower symmetry was looked for, except any that an order of spins or orbitals brings, so the crystal may be unstable against one.", "The hull is built from a list of measured and predicted phases of these elements, in the same method. Most of those were relaxed by a learned potential and then loosely by DFT, which in a few left the potential's cell as it was.", "In our tests the cohesive energies of 22 transition metals missed by 0.4 eV per atom on average, and a compound carries its elements' errors in proportion.", "The states at the Fermi level are averaged over about 0.1 eV.", "A label such as Nb1 counts that element's sites, in the structure's order.", "The formation energy is relative to bcc Nb, ferromagnetic bcc Fe and fcc Cu.", "Our list of phases has no other structure of this formula, so none was compared.", "r²SCAN puts the magnetic metals Cr, Fe and Co too low in energy beside many of their compounds, so one that has been made can seem unstable, most of all where that element is among its competing phases. In our tests, the formation energies of CoSb, Co₂P, Zr₂Co, HfCo₂, FeGe, FeSi and Cr₃Si lay about 0.1 to 0.2 eV per atom above measured ones, but those of Pt's alloys with Cr or Fe (CrPt₃, FePt, FePt₃ and Fe₃Pt) lay about as far below.", "r²SCAN can give a metal moments that are too large, or that the real one lacks, and can choose the wrong order."], "values": {"formation_energy_eV_per_atom": 0.085, "energy_above_hull_meV_per_atom": 96, "cohesive_energy_eV_per_atom": 5.81, "band_gap_eV": 0.0, "states_at_fermi_level_per_eV_per_atom": 0.96, "unenhanced_sommerfeld_coefficient_mJ_per_K2_per_mol_of_atoms": 2.27, "density_g_per_cm3": 8.5, "volume_Å3_per_atom": 16.53, "magnetic_order": "antiferromagnetic", "kind_of_order_is_decided_in_this_method": true, "net_moment_μB_per_formula_unit": 0.0, "dimensions_of_bonding": 3, "is_polar": false, "nearest_neighbours_Å": {"Nb–Cu": 2.75, "Nb–Fe": 2.75, "Nb–Nb": 2.8}, "neighbours": {"Nb1": "12 Nb (4 at 2.80, 4 at 2.83 and 4 at 3.28 Å), 1 Fe at 3.04 Å and 1 Cu at 3.09 Å", "Nb2": "2 Fe at 2.75 Å, 2 Cu at 2.75 Å and 10 Nb at 2.80 to 3.28 Å", "Fe": "10 Nb (8 at 2.75 and 2 at 3.04 Å)", "Cu": "10 Nb (8 at 2.75 and 2 at 3.09 Å)"}, "shortest_distances_of_other_pairs_Å": {"Fe–Cu": 3.28}, "lowest_mixture_of_other_formulas": [{"formula": "Nb", "share_of_atoms": 0.58}, {"formula": "Nb6Fe7", "space_group": "R-3m", "share_of_atoms": 0.232, "formation_energy_eV_per_atom": -0.033, "structure_is_from": "the Materials Project"}, {"formula": "NbCu2", "space_group": "P6/mmm", "share_of_atoms": 0.188, "formation_energy_eV_per_atom": -0.02, "structure_is_by_analogy": true}], "energy_above_that_mixture_meV_per_atom": 96}, "structure": {"cell": {"a": 4.642, "c": 12.273}, "sites": [["Nb", "4e", 0, 0, 0.248], ["Nb", "8g", 0, 0.5, 0.1202], ["Fe", "2a", 0, 0, 0], ["Cu", "2b", 0, 0, 0.5]], "relaxed_in": "r²SCAN", "before_relaxation": {"source": "a calculated one from the Alexandria database", "space_group": "I4/mmm", "cell": {"a": 4.635, "c": 12.448}, "sites": [["Nb", "4e", 0, 0, 0.249], ["Nb", "8g", 0, 0.5, 0.1196], ["Fe", "2a", 0, 0, 0], ["Cu", "2b", 0, 0, 0.5]]}}, "run_times": {"relaxation_and_ground_state": ["The learned potential PET-OMat, first guess at the structure, which DFT may not use (8 atoms): 8 s on 4 vCPUs (Intel Xeon).", "r²SCAN single point, 8 runs: from 12 s (8 atoms, 75 k-points, spin-polarised) to 75 s (8 atoms, 800 k-points, spin-polarised) on 4 vCPUs (Intel Xeon), summing to 3.3 min.", "r²SCAN single point, 6 runs (16 atoms, spin-polarised): from 14 s (196 k-points, light settings) to 53 s (288 k-points, light settings) on 16 vCPUs (Intel Xeon), summing to 2.5 min.", "r²SCAN relaxation, 2 runs (spin-polarised): 9 s (8 atoms, 288 k-points, 5 steps) and 21 s (16 atoms, 144 k-points, 4 steps) on 16 vCPUs.", "r²SCAN single point with band energies (16 atoms, 324 k-points, bands at 104 k-points, spin-polarised): 32 s on 16 vCPUs (Intel Xeon).", "Together these used 70 vCPU-minutes."]}}